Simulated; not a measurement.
{"formula": "BaZrIr", "space_group": "P4/nmm", "property": "Mössbauer parameters", "of": {"nucleus": "193Ir"}, "method": {"name": "r²SCAN", "program": "dft", "known_error": "These runs use's own PAW data, which differ from the ground state's."}, "notes": ["Spin–orbit coupling is left out, which can move the gradients at and beside Ir. In our tests it moved some heavy elements' by next to nothing, and Bi's in Bi₂Se₃ by over half."], "values": {"sites": {"Ir": {"isomer_shift_mm_per_s": 2.6, "quadrupole_splitting_mm_per_s": 0.27, "Vzz_1e21_V_per_m2": 1.76, "asymmetry": 0, "Vzz_axis": "along c"}}}, "structure": {"origin_choice": 2, "cell": {"a": 4.685, "c": 7.761}, "sites": [["Ba", "2c", 0.25, 0.25, 0.3593], ["Zr", "2a", 0.75, 0.25, 0], ["Ir", "2c", 0.25, 0.25, 0.8307]], "relaxed_in": "r²SCAN", "starting_structure": "a calculated one from the Alexandria database"}, "ground_state": {"method": "r²SCAN", "program": "dft", "energy_above_hull_meV_per_atom": null, "magnetic_order": "none"}, "notes_on_the_results": {"notes": ["The parameters are for atoms at rest. Velocities are for the γ ray of 73 keV. The splitting has the sign of eQVzz, for the ground level's tabulated quadrupole moment Q of +751 mb (Stone, IAEA, INDC(NDS)-0833, 2021).", "By Löwdin's projections in the DFT code, Ir's d orbitals hold 8.11 electrons, and dxy + dx²−y² − (dxz + dyz)/2 − dz² is −0.09, with z along the axis of Vzz. These counts move charge from anions to cations, so they compare only between sites with like neighbours, and to about 0.03 electron. A positive imbalance makes Vzz more positive, but uneven p orbitals, which aren't counted, often outweigh it.", "The isomer shift is against Ir metal, from the density at the nucleus by a straight line that is fitted to the measured shifts of 7 sites. So few sites make the known error itself unsure, and five of them are complex ions, which we calculated in salts of our own choice.", "The remaining notes are on the crystal's structure and ground state.", "We don't give the energy above the hull, which is in doubt."]}, "run_times": {"this_property": ["r²SCAN single point with electric field gradients (6 atoms, 2,268 k-points): 96 s on 4 vCPUs (Intel Xeon).", "r²SCAN single point with electric field gradients on a coarser k-mesh as a check (6 atoms, 1,152 k-points): 47 s on 4 vCPUs (Intel Xeon).", "r²SCAN single point (6 atoms, 512 k-points): 15 s on 4 vCPUs (Intel Xeon).", "Together these used 11 vCPU-minutes."]}}